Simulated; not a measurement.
{"formula": "HgGa4Sb4Te", "space_group": "R3m", "property": "band gap", "method": {"name": "HSE06, without phonons or spin–orbit coupling, but for the values that name the coupling", "program": "dft"}, "notes": ["The change that spin–orbit coupling makes to the gap is from HSE06 made self-consistent with it.", "The gap with the coupling is the one to compare with measurement.", "In our tests on 16 gaps under 4 eV, HSE06 with the coupling was 0.2 eV narrower than measured on average, and it can be 1 eV narrower in an ionic crystal."], "caution": "Some of these results are doubtful; see the notes after them.", "values": {"band_gap_eV": 0.57, "gap_type": "direct", "valence_top_at": "Γ", "conduction_bottom_at": "Γ", "least_direct_gap_eV": 0.57, "band_gap_with_spin_orbit_eV": 0.3, "least_direct_gap_with_spin_orbit_eV": 0.3}, "structure": {"cell": {"a": 4.352, "c": 54.059}, "sites": [["Hg", "3a", 0, 0, 0], ["Ga", "3a", 0, 0, 0.196], ["Ga", "3a", 0, 0, 0.3993], ["Ga", "3a", 0, 0, 0.594], ["Ga", "3a", 0, 0, 0.7976], ["Sb", "3a", 0, 0, 0.0502], ["Sb", "3a", 0, 0, 0.245], ["Sb", "3a", 0, 0, 0.4483], ["Sb", "3a", 0, 0, 0.8466], ["Te", "3a", 0, 0, 0.6425]], "relaxed_in": "r²SCAN+rVV10", "starting_structure": "a calculated one, made by putting other elements into a structure from the Materials Project or the Crystallography Open Database and relaxing it with the learned potential PET-OMat"}, "ground_state": {"method": "r²SCAN+rVV10", "program": "dft", "energy_above_hull_meV_per_atom": 15, "band_gap_eV": 0.21, "band_gap_with_spin_orbit_eV": 0.0, "magnetic_order": "none"}, "notes_on_the_results": {"notes": ["In so narrow a gap the coupling may have inverted the bands, which this calculation doesn't check."], "on_the_method": {"known_error": "In our tests on 27 semiconductors to which it gave under 1 eV, HSE06 missed the measured gap by 0.2 eV on average."}}, "run_times": {"this_property": ["HSE06 single point with band energies, 4 runs (10 atoms, bands at 3 k-points): from 36 s (49 k-points) to 66 s (64 k-points) on 16 vCPUs, summing to 3.4 min.", "HSE06+SOC single point (10 atoms, 49 k-points): 2.7 min on 16 vCPUs (AMD EPYC).", "HSE06+SOC single point with band energies, 3 runs (10 atoms, 49 k-points, bands at 3 k-points): 3.0 to 3.8 min each on 32 vCPUs (AMD EPYC), summing to 10 min.", "Together these used 6.9 vCPU-hours."]}}